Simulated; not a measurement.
{"formula": "Ba2SmMoO6", "space_group": "P-1", "property": "effective masses", "method": {"name": "r²SCAN+U without spin–orbit coupling or phonons, as the bare bands' conductivity masses, averaged over each edge's carriers at 300 K", "program": "Our DFT code and BoltzTraP2 26.3.1"}, "notes": ["A carrier's mass is the harmonic mean over directions.", "The distance to the next band is the least at one k-point, among the states within 0.1 eV of the edge.", "Real 4f levels, which are left out, can lie within the gap, and then take the place of a band edge.", "The moments are held in their order, which a real crystal may have lost at 300 K. Another order, even of nearly the same energy, can halve or double a heavy mass.", "Values are capped at 50 mₑ. A heavier mass is only rough, and the interpolation's noise can make it far too light.", "These masses can depend strongly on the U, and with the same U two codes differed by a quarter in one of our tests. Real carriers in such a crystal may hop as small polarons, which are left out.", "The remaining notes are on the crystal's structure and ground state.", "Sm is calculated as trivalent, with its 4f electrons held in the core, so their moment and levels are left out. Its PAW file is pslibrary's, regenerated with an added f projector that was set by agreement with VASP.", "Sm's empty 4f level may really lie below the conduction band, and narrow the gap.", "The gap in r²SCAN+U may be too narrow, but a U on Mo or W can also open a gap in a crystal that is really a metal.", "r²SCAN+U can choose the wrong magnetic order, or give one to a crystal that really has none.", "A U can give moments to a compound with one d electron that really has none, as it does the metal SrVO₃, and VO₂, whose ions really pair.", "With a U, an order of the d orbitals can distort a crystal far more than it really does."], "caution": "Some of these results are doubtful; see the notes after them.", "structure": {"cell": {"a": 5.965, "b": 5.979, "c": 6.001, "alpha": 119.13, "beta": 119.22, "gamma": 91.1}, "sites": [["Ba", "2i", 0.2486, 0.746, 0.496], ["Sm", "1a", 0, 0, 0], ["Mo", "1e", 0.5, 0.5, 0], ["O", "2i", 0.23, 0.6976, 0.0008], ["O", "2i", 0.2737, 0.2768, 0.5314], ["O", "2i", 0.3019, 0.2303, 0.9835]], "relaxed_in": "r²SCAN+U (U = 2.7 eV on Mo)", "starting_structure": "a measured one from the Crystallography Open Database"}, "values": {"electron_mass_mₑ": 1.0, "electron_masses_by_direction_mₑ": {"at 2° from [111]": 0.67, "at 4° from c": 0.68, "along [1−10]": "over 50"}, "electron_density_of_states_mass_mₑ": 1.9, "effective_density_of_conduction_states_at_300_K_per_cm3": 6.4e+19, "distance_to_the_next_conduction_band_of_its_spin_eV": 0.19, "hole_mass_mₑ": 5.0, "hole_masses_by_direction_mₑ": {"at 5° from [1−10]": 3.4, "at 8° from the normal to the ab plane": 3.7, "at 6° from [110]": 32}, "hole_density_of_states_mass_mₑ": 8.7, "effective_density_of_valence_states_at_300_K_per_cm3": 6.4e+20, "distance_to_the_next_valence_band_of_its_spin_eV": 1.66}, "ground_state": {"method": "r²SCAN+U", "program": "our DFT code", "energy_above_hull_meV_per_atom": 0, "magnetic_order_without_4f_moments": "antiferromagnetic"}, "notes_on_the_results": {"notes": ["Electrons: 0.67 mₑ at 2° from [111], 0.68 at 4° from c and 57 along [1−10], with a harmonic mean of 1.01. Their density-of-states mass, with all bands and valleys, is 1.86 mₑ. At the edge's own wavevector, the next band of its spin lies 0.29 eV higher. Among the states within 0.1 eV of the edge, that vertical distance falls to about 0.19 eV.", "The magnetic cell is twice as large as the crystal's primitive cell. That folds the bands, so the next band can be the same one, brought from another wavevector.", "The remaining notes are on the crystal's structure and ground state.", "The crystal's relaxation began in space group Fm-3m with 10 atoms in the primitive cell, and didn't keep that symmetry."], "on_the_method": {"known_error": "We have no test on magnets or on bands as narrow as its holes', whose masses depend strongly on the functional and the U, and whose real carriers often hop as small polarons."}}, "run_times": {"this_property": ["Our DFT code, r²SCAN+U single point with band energies, 5 runs (20 atoms, 126 k-points, spin-polarised): from 38 s (bands at 91 k-points) to 89 s (bands at 302 k-points) on 16 vCPUs (AMD EPYC), summing to 5.8 min.", "BoltzTraP2, band interpolation and Boltzmann transport (20 atoms, 8 bands, 622 irreducible k-points): 7 s on 4 vCPUs (AMD EPYC).", "Together these used 94 vCPU-minutes."]}}